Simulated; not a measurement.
{"material": "amorphous SiO₂/largely crystalline HfO₂ with an oxide layer of 75% Ba and 25% Po", "family": "dipole layers between amorphous silica and largely crystalline hafnia", "design": {"dopant": "Ba", "codopant": "Po", "share": 25}, "added_cations_1e14_per_cm2": {"Ba": 5.44, "Po": 1.81}, "method": "Learned potentials made this structure. NEP89 quenched the two films, and PET-MAD relaxed them, and then, with every mass set to 25 u, melted the middle of the stack at 5000 K, held it at 3200 K for 4.5 ps, cooled it to 1400 K in 9 ps and then to 100 K, and relaxed it. r²SCAN at 500 eV (PAW, Γ point, dipole correction) then relaxed it for up to 12 steps, towards 0.12 eV/Å. Atoms tagged 0 stayed where the potentials put them, and those tagged 2 moved as one body. The undoped stacks' and crystalline oxides' values were calculated beforehand in the DFT code, with the same PAW files. A threshold shift is the vacuum step of a blank, which is the same stack with a layer of HfO₂, less this stack's.", "check_against_measurements": "This method missed its check: for six elements, differences between mean shifts were 0.32 V off, where 0.25 was allowed and predicting no change gives 0.44. That supports a large change's direction, and not its size. The other quantities are unchecked. No measured shift was compared for Ba. No measured shift was compared for Po.", "limits": "There is no silicon channel, gate metal or fixed charge, and the layer was put at the interface by hand. The potentials have no explicit long-range electrostatics. PET-MAD's energies favour large dipoles more than r²SCAN's do, so it probably exaggerates differences between layers. The slab's free faces can set its gap. The melt's height is fixed by an assumed volume for each oxide, which the added thickness mostly repeats.", "note": "This is one small glass. Its step scatters from glass to glass by 0.6 to 1.2 V, depending on the layer, so only the mean of many is a prediction. A state's shares are as the DFT code divides it among the atoms, and another division would give other shares.", "zero_of_the_shifts": "The blank only adds HfO₂ to HfO₂, which should shift nothing, yet its vacuum step lies 0.26 ± 0.05 V from that of the stack with no layer, for an unknown cause. So the zero of these shifts is unsure by about that much, and those from the blank were mostly more negative than the measured ones.", "threshold_shift_of_all_cells_V": {"mean": -1.208, "standard_error": 0.083, "cells": 128, "mean_from_the_stack_with_no_layer": -0.944}, "r2SCAN": {"vacuum_step_hafnia_less_silica_eV": -0.27, "slab_gap_eV": 3.118, "highest_filled_state_shares": {"Si": 0.0, "O": 0.95, "Hf": 0.05, "Ba": 0.0, "Po": 0.0}, "lowest_empty_state_shares": {"Si": 0.03, "O": 0.47, "Hf": 0.01, "Ba": 0.02, "Po": 0.48}, "threshold_shift_V": -1.872, "largest_force_left_eV_per_angstrom": 0.192, "dopants": {"Ba": {"effective_coordination_number": 5.12, "oxygen_bond_angstrom": 2.685, "share_of_its_oxygens_on_Si": 0.57, "share_of_its_oxygens_on_Hf": 0.46}, "Po": {"effective_coordination_number": 3.15, "oxygen_bond_angstrom": 2.03, "share_of_its_oxygens_on_Si": 0.33, "share_of_its_oxygens_on_Hf": 0.33}}, "Si_O_Si_bridges": 42, "oxygens_on_one_Si": 12, "O_O_bonds": 0}, "structure_from_the_learned_potentials": {"cell_angstrom": [10.5, 10.5, 30.0], "elements": "Si Si O O O Si O Si Si O O Si O O Si O O O O O O Si O O Si Si Si Si O O O Si O O O O Si O Si O O O O O Si O O O Si O O Si O Si O O Si O O O Si O Si O O O O O Si O Si O Hf O Hf O O O O O O O O O Hf Hf Hf Hf O O O O O O O Hf Hf Hf O O O O O Hf Hf O O O O Hf O Hf O O O Hf O Hf Hf O Hf O O Hf O O O O Hf Hf Hf O Hf O O O O O Hf O Hf O O O O Ba Ba Ba Ba O Po O O O Ba O O O Po Ba O O", "tags": "110100111011100001001011010000100110001000000011011111000101111100111011111111111121212121222112112221222221222212122122121212212121112121111222111111111111111111", "positions_angstrom": [[5.126, 8.26, 13.67], [5.752, 7.51, 9.799], [6.332, 1.3, 5.477], [2.388, 5.286, 10.474], [5.314, 8.679, 8.684], [4.929, 1.329, 6.33], [8.486, 5.543, 16.326], [6.636, 5.676, 12.991], [10.162, 4.405, 12.606], [9.841, 3.925, 7.204], [7.936, 6.699, 13.008], [7.949, 4.14, 10.849], [9.243, 4.95, 11.388], [1.359, 10.039, 5.723], [8.41, 9.022, 7.671], [3.289, 8.158, 5.904], [5.456, 6.79, 6.7], [4.511, 3.777, 18.021], [3.045, 9.826, 7.916], [9.927, 9.384, 7.242], [4.499, 6.627, 10.258], [8.284, 3.799, 7.666], [1.816, 10.275, 12.146], [6.841, 4.706, 14.284], [10.483, 0.13, 6.369], [1.214, 9.387, 17.473], [7.74, 1.018, 6.251], [6.879, 6.454, 7.395], [4.402, 2.863, 6.411], [0.426, 1.409, 7.239], [0.89, 9.106, 19.05], [3.821, 6.833, 6.683], [3.861, 0.31, 5.64], [8.046, 2.963, 15.779], [8.74, 8.994, 11.823], [8.003, 7.577, 7.066], [0.567, 2.962, 7.63], [3.082, 6.84, 8.161], [9.234, 1.74, 12.085], [7.867, 2.301, 7.238], [8.279, 9.181, 9.263], [9.19, 0.723, 5.498], [6.716, 6.516, 9.014], [3.444, 5.372, 6.056], [4.472, 10.071, 8.69], [1.948, 3.514, 7.056], [7.952, 2.728, 11.675], [4.188, 0.03, 10.201], [2.856, 9.693, 6.286], [4.565, 9.184, 12.45], [6.645, 4.904, 11.556], [3.438, 5.798, 9.36], [6.527, 7.916, 11.153], [7.529, 8.14, 12.422], [8.104, 3.951, 9.257], [0.556, 2.949, 9.248], [3.469, 4.04, 7.006], [4.442, 8.49, 15.084], [7.447, 10.14, 7.033], [10.48, 6.708, 18.018], [8.265, 4.396, 15.188], [0.018, 2.815, 12.254], [2.496, 5.539, 12.148], [0.928, 5.365, 12.638], [3.98, 4.497, 8.511], [5.157, 0.792, 7.864], [8.944, 0.981, 13.415], [6.672, 0.007, 11.102], [5.053, 0.014, 11.592], [7.414, 4.981, 6.97], [8.206, 10.045, 10.646], [9.274, 0.755, 10.74], [7.715, 9.152, 20.085], [0.571, 1.404, 19.357], [7.479, 1.908, 20.299], [1.245, 8.546, 14.331], [8.875, 0.325, 20.413], [10.205, 5.329, 20.174], [10.403, 9.496, 16.588], [4.76, 7.24, 17.919], [5.77, 2.921, 20.91], [9.271, 2.832, 20.934], [2.358, 9.626, 24.515], [6.0, 7.906, 20.842], [2.356, 2.942, 22.989], [0.459, 3.293, 19.994], [5.855, 8.19, 22.995], [5.179, 1.824, 17.55], [4.106, 6.787, 22.509], [2.439, 10.401, 17.114], [9.358, 9.622, 24.519], [7.606, 9.309, 22.702], [2.355, 1.565, 24.462], [9.597, 8.345, 20.857], [2.036, 7.992, 16.963], [4.108, 0.276, 24.086], [4.041, 7.206, 19.931], [7.047, 5.904, 20.617], [2.356, 6.816, 24.464], [0.606, 9.309, 22.699], [0.609, 6.788, 22.508], [7.863, 9.571, 18.255], [0.606, 4.059, 22.696], [5.856, 2.942, 22.989], [7.607, 0.275, 24.088], [2.354, 4.374, 24.516], [7.605, 6.789, 22.508], [3.986, 9.225, 19.269], [4.105, 1.538, 22.505], [7.607, 5.525, 24.088], [0.609, 1.537, 22.503], [9.357, 2.941, 22.989], [5.146, 5.484, 20.307], [5.858, 4.37, 24.518], [5.362, 10.357, 16.933], [4.106, 5.526, 24.09], [7.608, 1.537, 22.504], [4.035, 8.962, 17.222], [0.607, 5.525, 24.087], [9.357, 6.812, 24.462], [0.438, 10.375, 20.601], [4.107, 4.06, 22.701], [4.066, 1.637, 19.266], [9.357, 8.191, 22.993], [2.359, 7.955, 20.944], [4.11, 9.312, 22.698], [9.356, 1.561, 24.458], [4.613, 2.259, 15.693], [2.358, 8.192, 22.992], [4.161, 0.219, 20.617], [0.607, 0.276, 24.085], [7.85, 6.94, 19.17], [4.132, 3.741, 19.926], [10.228, 3.636, 18.148], [5.856, 9.62, 24.523], [2.303, 0.133, 21.137], [9.357, 4.372, 24.516], [2.351, 3.291, 20.791], [9.075, 5.218, 18.38], [7.0, 1.928, 18.357], [0.807, 6.998, 19.994], [5.858, 1.56, 24.456], [7.607, 4.06, 22.699], [5.854, 6.811, 24.464], [6.722, 8.835, 13.677], [7.285, 8.018, 16.651], [2.294, 2.302, 10.73], [2.824, 0.561, 14.504], [9.305, 1.244, 17.233], [9.441, 4.484, 14.05], [1.077, 8.462, 12.36], [2.526, 5.91, 19.514], [7.669, 4.354, 19.552], [3.407, 4.468, 12.84], [4.07, 4.86, 15.671], [2.72, 7.158, 12.348], [4.627, 1.261, 12.456], [5.354, 6.643, 13.357], [0.521, 6.974, 15.906], [6.592, 1.739, 14.039], [1.682, 5.449, 15.634], [6.27, 0.155, 20.542]]}, "structure_after_r2SCAN": {"cell_angstrom": [10.5, 10.5, 30.0], "elements": "Si Si O O O Si O Si Si O O Si O O Si O O O O O O Si O O Si Si Si Si O O O Si O O O O Si O Si O O O O O Si O O O Si O O Si O Si O O Si O O O Si O Si O O O O O Si O Si O Hf O Hf O O O O O O O O O Hf Hf Hf Hf O O O O O O O Hf Hf Hf O O O O O Hf Hf O O O O Hf O Hf O O O Hf O Hf Hf O Hf O O Hf O O O O Hf Hf Hf O Hf O O O O O Hf O Hf O O O O Ba Ba Ba Ba O Po O O O Ba O O O Po Ba O O", "tags": "110100111011100001001011010000100110001000000011011111000101111100111011111111111121212121222112112221222221222212122122121212212121112121111222111111111111111111", "positions_angstrom": [[5.074, 8.221, 13.534], [5.751, 7.506, 9.793], [6.332, 1.3, 5.477], [2.314, 5.386, 10.425], [5.314, 8.679, 8.684], [4.929, 1.329, 6.33], [8.334, 5.458, 16.189], [6.632, 5.649, 12.894], [10.147, 4.399, 12.561], [9.841, 3.925, 7.204], [7.93, 6.676, 12.964], [7.934, 4.12, 10.838], [9.224, 4.941, 11.353], [1.359, 10.039, 5.723], [8.41, 9.022, 7.671], [3.289, 8.158, 5.904], [5.456, 6.79, 6.7], [4.521, 4.047, 17.861], [3.045, 9.826, 7.916], [9.927, 9.384, 7.242], [4.5, 6.619, 10.252], [8.284, 3.799, 7.666], [1.919, 10.336, 12.412], [6.814, 4.64, 14.139], [10.483, 0.13, 6.369], [0.932, 9.23, 17.047], [7.74, 1.018, 6.251], [6.879, 6.454, 7.395], [4.402, 2.863, 6.411], [0.426, 1.409, 7.239], [0.736, 9.091, 18.677], [3.821, 6.833, 6.683], [3.861, 0.31, 5.64], [8.026, 2.858, 15.601], [8.749, 9.001, 11.803], [8.003, 7.577, 7.066], [0.567, 2.962, 7.63], [3.082, 6.84, 8.161], [9.218, 1.735, 12.074], [7.867, 2.301, 7.238], [8.279, 9.181, 9.263], [9.19, 0.723, 5.498], [6.716, 6.516, 9.014], [3.444, 5.372, 6.056], [4.472, 10.071, 8.69], [1.948, 3.514, 7.056], [7.94, 2.727, 11.68], [4.16, 0.077, 10.176], [2.856, 9.693, 6.286], [4.57, 9.14, 12.295], [6.621, 4.91, 11.448], [3.43, 5.807, 9.356], [6.558, 7.912, 11.111], [7.548, 8.124, 12.384], [8.104, 3.951, 9.257], [0.556, 2.949, 9.248], [3.469, 4.04, 7.006], [4.423, 8.372, 14.965], [7.447, 10.14, 7.033], [10.416, 6.616, 17.776], [8.188, 4.308, 15.049], [0.011, 2.808, 12.233], [2.445, 5.502, 12.117], [0.879, 5.399, 12.588], [3.98, 4.497, 8.511], [5.157, 0.792, 7.864], [8.951, 0.943, 13.385], [6.658, 0.013, 11.063], [5.043, 0.035, 11.561], [7.414, 4.981, 6.97], [8.198, 10.053, 10.641], [9.262, 0.767, 10.713], [7.508, 9.282, 19.795], [0.463, 1.41, 19.092], [7.307, 2.043, 20.042], [0.665, 8.222, 14.025], [8.713, 0.42, 20.016], [10.104, 5.336, 19.956], [10.017, 9.212, 16.324], [4.562, 7.413, 17.659], [5.557, 3.036, 20.619], [9.112, 2.899, 20.654], [2.19, 9.753, 24.224], [5.842, 8.053, 20.542], [2.188, 3.069, 22.698], [0.324, 3.264, 19.767], [5.688, 8.318, 22.704], [5.067, 2.124, 17.331], [3.938, 6.914, 22.218], [2.058, 10.354, 16.641], [9.19, 9.749, 24.229], [7.438, 9.436, 22.411], [2.188, 1.693, 24.171], [9.443, 8.454, 20.557], [1.882, 7.91, 16.585], [3.94, 0.404, 23.796], [3.938, 7.41, 19.651], [6.921, 6.009, 20.362], [2.189, 6.943, 24.174], [0.439, 9.436, 22.408], [0.441, 6.915, 22.217], [7.479, 9.674, 17.953], [0.438, 4.186, 22.406], [5.688, 3.07, 22.698], [7.44, 0.402, 23.797], [2.186, 4.501, 24.225], [7.437, 6.916, 22.218], [3.837, 9.444, 18.959], [3.937, 1.665, 22.214], [7.439, 5.653, 23.797], [0.441, 1.664, 22.213], [9.189, 3.069, 22.698], [5.03, 5.676, 20.065], [5.69, 4.498, 24.227], [4.964, 10.705, 16.472], [3.938, 5.653, 23.799], [7.44, 1.665, 22.214], [3.833, 9.174, 16.915], [0.439, 5.652, 23.796], [9.189, 6.94, 24.171], [0.316, 10.337, 20.276], [3.939, 4.187, 22.41], [3.805, 1.858, 18.91], [9.189, 8.319, 22.702], [2.183, 8.071, 20.62], [3.942, 9.439, 22.407], [9.189, 1.689, 24.167], [4.62, 2.717, 15.493], [2.19, 8.319, 22.701], [3.977, 0.487, 20.302], [0.44, 0.404, 23.794], [7.754, 6.992, 18.905], [3.919, 4.018, 19.71], [10.085, 3.627, 17.926], [5.688, 9.747, 24.232], [2.148, 0.192, 20.856], [9.189, 4.499, 24.225], [2.192, 3.348, 20.556], [8.948, 5.199, 18.203], [6.887, 2.03, 18.084], [0.693, 6.999, 19.744], [5.69, 1.687, 24.166], [7.439, 4.187, 22.408], [5.686, 6.938, 24.173], [6.68, 8.817, 13.599], [7.454, 8.03, 16.341], [2.361, 2.356, 10.728], [2.663, 1.537, 14.442], [9.205, 1.149, 17.128], [9.448, 4.491, 14.014], [1.233, 8.514, 12.197], [2.493, 5.917, 19.334], [7.505, 4.408, 19.364], [3.243, 4.244, 12.632], [4.197, 5.361, 15.728], [2.791, 7.072, 12.484], [4.651, 1.278, 12.442], [5.35, 6.605, 13.232], [0.482, 6.648, 15.668], [6.548, 1.407, 14.177], [1.744, 5.193, 15.516], [6.079, 0.298, 20.265]]}, "run_times": ["melt and quench of 2 cells with the learned potential PET-MAD, 64 runs (162 atoms): 1,970 to 12,846 s each on 4 vCPUs (AMD EPYC, Intel Xeon).", "r²SCAN relaxation, 128 runs (162 atoms): 371 to 2,532 s each on 16 vCPUs (AMD EPYC, Intel Xeon).", "HSE06 single point, 4 runs (162 atoms): 584 to 1,464 s each on 16 vCPUs (AMD EPYC, Intel Xeon)."]}